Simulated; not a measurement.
{"formula": "CaFeRuGe2", "space_group": "I-4m2", "property": "magnetic ground state among collinear orders", "method": {"name": "r²SCAN", "program": "dft", "known_error": "On metals of V to Ni other than oxides and halides in our tests, it told rightly whether a magnet has a net moment or is an antiferromagnet in 82 of 96, made strong magnets' net moments 14% too large on average, and gave moments to 13 of 22 that have no magnetic order. Its competing phases and elements may have used any of our builds. Put on one zero, their energies agreed within 0.13 meV per atom in nine of ten, but about one magnetic run in fifty ended in another state."}, "notes": ["The moments are spins alone, and a site's is that within a sphere whose radius is about 0.4 of its atom's shortest bond.", "Moments that are too large can reverse the polarisation's sign, as they do in iron.", "r²SCAN puts the magnetic metals Cr, Fe and Co too low in energy beside many of their compounds, so one that has been made can seem unstable, most of all where that element is among its competing phases.", "In our tests r²SCAN made most magnetic metals' net moments too large, a few by over half. A weak moment can be several times too large, and even a large one may not be real."], "caution": "Some of these results are doubtful; see the notes after them.", "structure": {"cell": {"a": 3.988, "c": 10.941}, "sites": [["Ca", "2a", 0, 0, 0], ["Fe", "2c", 0, 0.5, 0.25], ["Ru", "2d", 0, 0.5, 0.75], ["Ge", "4e", 0, 0, 0.3799]], "relaxed_in": "r²SCAN", "starting_structure": "a calculated one from the Alexandria database"}, "values": {"magnetic_order": "ferromagnetic", "kind_of_order_is_decided_in_this_method": true, "net_moment_μB_per_formula_unit": 2.53, "magnetisation_T": 0.34, "site_moments_μB": {"Fe": 2.61, "Ru": 0.13, "Ge": -0.05}, "spin_polarisation_at_fermi_level_percent": -6, "list_of_orders": [{"order": "parallel spins", "energy_meV_per_magnetic_atom": 0}, {"order": "spins opposed in 1/4 of the Fe–Fe pairs at 3.99 Å and 1/4 at 6.15 Å", "energy_meV_per_magnetic_atom": 12.6}, {"order": "spins opposed in half of the Fe–Fe pairs at 3.99 Å and half at 6.15 Å", "energy_meV_per_magnetic_atom": 15.7}, {"order": "spins opposed in none of the Fe–Fe pairs at 3.99 Å and all at 6.15 Å", "energy_meV_per_magnetic_atom": 22}, {"order": "spins opposed in all of the Fe–Fe pairs at 3.99 Å and half at 6.15 Å", "energy_meV_per_magnetic_atom": 59}]}, "ground_state": {"method": "r²SCAN", "program": "dft", "energy_above_hull_meV_per_atom": 19}, "notes_on_the_results": {"notes": ["By their coarse meshes of k-points, the list's energies can be several meV off.", "The polarisation is averaged over about 0.1 eV, and is negative since it favours the minority spin.", "This is the lowest state found from six collinear starts. The list's distances and energies, per Fe, are from rougher runs with fewer k-points, on the structure relaxed from parallel spins. With the two compared states relaxed and with the full k-points, the best other state of short period (spins opposed in half of the pairs at 3.99 Å and half at 6.15 Å) lies 13.8 meV per Fe higher. An order that turns over less often, as with two layers up and two down, or unevenly, as with one spin in four, lies closer to parallel spins, at +9.5 meV per Fe with the full k-points, but isn't counted as the best other state. The list leaves out the state without moments, which lies at +975."]}}